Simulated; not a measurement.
{"formula": "ScRuAl3", "space_group": "Pm-3m", "property": "electric field gradients and quadrupole couplings", "method": {"name": "r²SCAN", "program": "dft", "known_error": "In our tests on 74 crystals, 83 quadrupole couplings of various elements lay typically 10% from the measured ones, and within 25% four times in five, though small ones can be far off."}, "notes": ["The gradients are for atoms at rest. Vzz is the tensor's principal value of largest size. A coupling is the size of eQVzz/h, for the isotope's tabulated quadrupole moment Q (Stone, IAEA, INDC(NDS)-0833, 2021). A site's number counts its element's sites in the structure's order."], "caution": "Some of these results are doubtful; see the notes after them.", "structure": {"cell": {"a": 6.231}, "sites": [["Sc", "3c", 0, 0.5, 0.5], ["Ru", "3d", 0.5, 0, 0], ["Al", "1b", 0.5, 0.5, 0.5], ["Al", "8g", 0.218, 0.218, 0.218]], "relaxed_in": "r²SCAN", "starting_structure": "a calculated one from the Alexandria database"}, "values": {"sites": {"Sc": {"Vzz_1e21_V_per_m2": 4.01, "asymmetry": 0.0, "isotope": "45Sc", "quadrupole_coupling_size_MHz": 21.3, "highest_NQR_line_MHz": 4.57}, "Ru": {"Vzz_1e21_V_per_m2": 1.4, "asymmetry": 0.0, "isotope": "101Ru", "quadrupole_coupling_size_MHz": 15.6, "highest_NQR_line_MHz": 4.67}, "Al1": {"Vzz_1e21_V_per_m2": 0.0}, "Al2": {"Vzz_1e21_V_per_m2": 3.9, "asymmetry": 0.0, "Vzz_axis": "along ⟨111⟩", "isotope": "27Al", "quadrupole_coupling_size_MHz": 13.8, "highest_NQR_line_MHz": 4.14}}}, "ground_state": {"method": "r²SCAN", "program": "dft", "energy_above_hull_meV_per_atom": 6, "magnetic_order": "none"}, "notes_on_the_results": {"notes": ["By Löwdin's projections, Al2's p orbital along the axis of Vzz holds 0.62 electrons, and the two across it 0.81 each on average. These counts move charge from anions to cations, so they compare only between sites with like neighbours, and to about 0.03 electron. In our tests an imbalance of under 0.2 electron followed the gradient poorly.", "At Sc and Ru, a coarser mesh of k-points may change the gradient by up to a quarter, or by 0.04 × 10²¹ V/m² where it is small."]}, "run_times": {"this_property": ["r²SCAN single point with electric field gradients, 2 runs (15 atoms): 12 s (500 k-points) and 16 s (864 k-points) on 4 vCPUs (AMD EPYC).", "r²SCAN single point (15 atoms, 500 k-points): 14 s on 4 vCPUs (AMD EPYC).", "Together these used 2.8 vCPU-minutes."]}}